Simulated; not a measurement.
{"series": "Decomposition of M(CH3)2Cp2 in the gas", "what_changes": "the metal M", "about": "These values are gathered from the members' own records, and the series may have further members that aren't given here. A pair of members is compared in the methods that have both. The methods disagree on it if two put it in opposite orders, each by more than any stated margin, and it's otherwise too close to tell if one is within that margin. Signs are counted likewise. A percentage is null where the mean size is within the margin. Agreement between methods doesn't show that they're right.", "quantities": [{"quantity": "log10 of the forward rate per second of the first step of decomposition, or of a ceiling on it, at 300 °C", "methods_and_checks": ["Single points in Gaussian bases in the DFT code, on PBE0-D3(BJ) structures, for the single steps that a search with the learned potential OrbMol-v2 found likeliest. Saddles have transition-state theory's rates, and bonds that break without one a ceiling, from rejoining at every collision. The rates are for 10 Pa of the vapour in 100 Pa of N2, and are forward ones alone, so less is lost where the products rejoin. Surfaces, chains and routes of several steps aren't counted, and can be far faster. Against 5 measured rates of silanes' and aluminium alkyls' eliminations at high pressure, the rates were off by a mean factor of 18.1 in ωB97M-V, 19.8 in PBE0-D3(BJ) and 86.0 in r²SCAN-D4. As free-energy barriers, in ωB97M-V, 8 differences between them of over 0.2 eV (0.68 on average) were 29% off, and 100% had the right sign. So ωB97M-V missed our pass mark (tenfold, with differences under 50% off and 85% right in sign). No transition metal's rate was checked, nor the slowing at low pressure."], "members": [{"member": "Ti(CH3)2Cp2", "note": "In ωB97M-V at 300 °C the fastest is Ti(CH3)2Cp2 → Ti(CH3)Cp2 + CH3, which has only a ceiling. It's for single molecules, with no oligomer counted. Its own record has doubts.", "ωB97M-V": 4.1, "PBE0-D3(BJ)": 4.1, "r²SCAN-D4": 3.7, "ωB97M(2)": 2.1, "CCSD(T)": 2.2}, {"member": "Zr(CH3)2Cp2", "note": "In ωB97M-V at 300 °C the fastest is Zr(CH3)2Cp2 → Zr(CH2)Cp2 + CH4, which has the rate of its saddle. It's for single molecules, with no oligomer counted. Its own record has doubts.", "ωB97M-V": -3.5, "PBE0-D3(BJ)": -1.8, "r²SCAN-D4": -1.5, "ωB97M(2)": -2.4}, {"member": "Hf(CH3)2Cp2", "note": "In ωB97M-V at 300 °C the fastest is Hf(CH3)2Cp2 → Hf(CH2)Cp2 + CH4, which has the rate of its saddle. It's for single molecules, with no oligomer counted. Its own record has doubts.", "ωB97M-V": -5.1, "PBE0-D3(BJ)": -3.2, "r²SCAN-D4": -2.7, "ωB97M(2)": -3.7}], "agreement": {"margin": 0.5, "all methods": {"on_each_member's_sign": {"agree": 3, "disagree": 0}, "on_each_pair's_order": {"agree": 3, "disagree": 0}}, "PBE0-D3(BJ) against ωB97M-V": {"on_each_member's_sign": {"agree": 3, "disagree": 0}, "on_each_pair's_order": {"agree": 3, "disagree": 0}, "mean_difference": 1.2, "mean_absolute_difference_as_percent_of_the_mean_size": 28.3, "mean_absolute_difference_in_changes_between_members_as_percent_of_their_mean_size": 20.7}, "r²SCAN-D4 against ωB97M-V": {"on_each_member's_sign": {"agree": 3, "disagree": 0}, "on_each_pair's_order": {"agree": 3, "disagree": 0}, "mean_difference": 1.33, "mean_absolute_difference_as_percent_of_the_mean_size": 37.8, "mean_absolute_difference_in_changes_between_members_as_percent_of_their_mean_size": 30.4}, "ωB97M(2) against ωB97M-V": {"on_each_member's_sign": {"agree": 3, "disagree": 0}, "on_each_pair's_order": {"agree": 3, "disagree": 0}, "mean_difference": 0.167, "mean_absolute_difference_as_percent_of_the_mean_size": 35.4, "mean_absolute_difference_in_changes_between_members_as_percent_of_their_mean_size": 37.0}}}]}